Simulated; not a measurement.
{"step": "MoO2Cl2* → MoOCl2* + O*", "covered_by": "CH3*, 8 in the cell, or 7.1 a nm²", "face": "Mo(110)", "about": "Part of a network of reactions for the thermal atomic layer deposition of Mo on itself. The slab was cut from the crystal at rev-vdW-DF2's lattice (a = 3.149 Å), and is 6.7 Å thick, with its lowest 50% of atoms held. In rev-vdW-DF2's tests of this slab with Cl, CO and an adatom, a finer k-mesh than the energies' moved an energy of adsorption by up to 0.03 eV (1.5%), a wider cell (where the site was the same) by 0.02 eV (0.8%), and more held layers by 0.02 eV (0.9%), where the percentages are of those energies' mean size. ", "method": "Plane-wave PAW DFT in our DFT code. rev-vdW-DF2 made the structures and vibrations, from starts that learned potentials proposed, and r²SCAN+rVV10, optB88-vdW and RPBE are single points on those structures. optB88-vdW is close kin to rev-vdW-DF2, so their agreement shows little. RPBE has no dispersion, so it binds large fragments too weakly, to the slab and to each other. A star marks what is adsorbed. Energies are electronic, with no zero-point energy unless they say so. PET-MAD ran with D3 dispersion. The slab is Mo64, with its lowest 32 atoms held, in a cell of 1.12 nm² by 25 Å, with a dipole correction. Its k-mesh is 2×2 shifted for structures and 3×3 for energies, which are extrapolated from a Gaussian smearing of 0.2 eV. Each energy had a search for lower electronic states. rev-vdW-DF2's also tested for a magnet, and the other methods have spin only where it found one. In a bond or a structure the slab's atoms are marked (s) and the layer's (l), and z is from the slab's highest atom under the layer alone. Atoms count as bonded within 1.22 times the sum of their covalent radii plus 0.1 Å, and hollows of different stacking aren't told apart. Wavenumbers are with the slab held still, so by the reduced mass the stretch of a bond to one of its atoms is too low, by up to about half where that atom is much the lighter. The layer is held still too, so the stretch of a heavy atom's bond to one of its light atoms can be several times too low. The layer's copies are spectators, and whatever the equation names is added to them. Every structure has that same count, which stay whole on the slab but are arranged anew, and its energy is taken against the layer alone, as its own search arranged it, which needn't be the lowest way. What is added can squeeze the spectators into the rest of a small cell, which can cost more than on a wide face at this coverage. Only a metal atom that is added, bare or in a complex, may bond to spectators, and not if one of its ligands is their like. Any other bond to one counts as another species, and so as another step. Whether such a layer would form, or last at a process's temperature, isn't tested here. Each reactant and product is at its lowest found, in a cell of its own with the whole layer. But MoO2Cl2* was sought by landing the free molecule, so a lower form may lie behind a barrier. A path may pass through such a form, and the values still count from the given one.", "the_layer_alone_in_rev-vdW-DF2": {"copies_by_their_bonds": {"C to 2 Mo; H to 1 Mo": 3, "C to 3 Mo": 3, "C to 2 Mo": 2}}, "search": "The learned potential PET-MAD began 18 scans and 40 guesses with the bonds half made, tried tops in 112 further arrangements of the spectators, and refined the lowest. DFT tried 3 of its lowest paths, and a lower one may exist. Moves between sites, of the spectators too, are taken to be faster than the step.", "known_errors": ["Against 15 barriers of small molecules on Ru, Rh, Ir and NiAl, derived from measurements (three are those of functionals that match molecular beams, one of them RPBE), the mean absolute error was 0.41 eV (46% of the mean size) in rev-vdW-DF2, 0.50 (55%) in r²SCAN+rVV10, 0.35 (39%) in optB88-vdW and 0.16 (18%) in RPBE. On average rev-vdW-DF2 put the 7 from the gas 0.56 eV (77%) too low, the 5 splittings on the surface 0.29 eV (31%) too low and the 3 recombinations 0.28 eV (22%) too high. In rev-vdW-DF2, 29 differences between them of over 0.2 eV (0.87 on average) were 58% off, and 86% had the right sign. So rev-vdW-DF2 missed our pass mark (0.2 eV and 25%, with differences under 50% off and 85% right in sign). RPBE met it. Trends between faces are barely tested. No measured case had a halogen, a precursor or a large ligand, or was on Mo or a silicide.", "In all 26 whole reactions that were checked against tabulated enthalpies (of metal halides, carbonyls and RuO₄), all four methods put the way from the gaseous precursor to the film too far uphill, by a mean 1.6 to 1.9 eV a molecule (47% to 57% of the mean size). Their spread doesn't show this error, and how it's shared among the steps is unknown.", "That check is of clean faces. Among spectators only two values were checked, water's binding among O on Ru and CO's barrier to burning among O on Rh (with 0.44 of a layer, against the measured 0.5), and the mean absolute error was 0.18 eV (20% of the mean size) in rev-vdW-DF2, 0.33 (37%) in r²SCAN+rVV10, 0.18 (21%) in optB88-vdW and 0.27 (30%) in RPBE. These are too few for a pass.", "A lower arrangement may exist. A fragment that is no step's reactant has seldom had such a start.", "Of 161 random states and tops on covered faces, a search twice as long from another seed found one lower by over 0.1 eV for 29 (18%), by 1.12 eV at most, and only a higher one for 25. It found one for 1 of the 2 that had none.", "In 14 random cases with no spin in the narrower cells, VASP's r²SCAN+rVV10 gave the saddles' heights over their two ends within 0.008 eV of this program's on average (1.0% of their mean size), and 0.04 eV at worst."], "outcome": "The top is a saddle that was converged on DFT's forces, with a negative curvature along its mode. DFT relaxations from its two sides gave the structures before and after it. Those could stop at 0.05 eV/Å, so either may be a shelf and no true minimum.", "top_above_the_reactants_eV": {"covered": {"rev-vdW-DF2": 0.21, "r²SCAN+rVV10": 0.23, "optB88-vdW": 0.18}, "clean": {"rev-vdW-DF2": 0.29, "r²SCAN+rVV10": 0.36, "optB88-vdW": 0.23, "RPBE": 0.07}}, "top_above_the_free_molecule_eV": {"covered": {"rev-vdW-DF2": -2.59, "r²SCAN+rVV10": -3.13, "optB88-vdW": -2.59, "RPBE": -0.11, "range": "3.02 eV, 143% of their mean size (0.54 eV without RPBE)", "signs": "agree"}, "clean": {"rev-vdW-DF2": -4.7, "r²SCAN+rVV10": -5.21, "optB88-vdW": -4.72, "RPBE": -2.8}}, "rise_of_the_top_from_the_clean_face_eV": {"rev-vdW-DF2": 2.11, "r²SCAN+rVV10": 2.08, "optB88-vdW": 2.12, "RPBE": 2.7, "range": "0.62 eV, 28% of their mean size (0.04 eV without RPBE)", "signs": "agree"}, "entrance": "PET-MAD pressed the molecule through the layer onto the slab and lifted it off in several ways, and DFT relaxed only the highest point of the lowest one or two, with the height of its centre held and springs that keep its bonds from stretching far, which can raise it. A point whose layer then moved by over 0.8 Å is passed over, so the easiest way in may be lower. It lay 4.9 Å from the slab, and at -0.43 eV against the free molecule in rev-vdW-DF2. So no clear barrier over the gas was seen, but the potential may hide one further in.", "rates": {"about": "By transition-state theory, at kT/h over the highest in free energy of the top and the two sides, with no tunnelling, diffusion or count of equivalent paths. Where two fragments meet, a constant is per site, and is to be multiplied by both coverages. The adsorbate's atoms vibrate harmonically on a rigid slab, with imaginary modes and those under 50 cm⁻¹ raised to that, which understates the entropy of what is loosely bound. They leave out the layer's own vibrations and the entropy of its arrangements. The products apart have no energy here, so no rise to them is counted.", "°C": [200, 300, 400], "forward": {"rev-vdW-DF2_zero_point_change_to_the_top_eV": -0.02, "rev-vdW-DF2_prefactor_over_the_top_at_300_°C_per_s": "4.4e+12", "log10_rate_constant_per_s": {"rev-vdW-DF2": [10.6, 10.9, 11.2], "r²SCAN+rVV10": [10.3, 10.8, 11.1], "optB88-vdW": [10.9, 11.2, 11.5], "RPBE": [12.7, 12.7, 12.7], "range": [2.4, 1.9, 1.6], "range_without_RPBE": [0.6, 0.4, 0.4]}}, "from_the_gas": {"about": "Of an ideal gas that is trapped at every collision, and then either leaves or takes this step, on 15 sites a nm². It assumes a free way to where the path begins, which may be a ready hole in the layer, so the real chance may be orders of magnitude lower.", "collisions_per_site_and_s_at_10_Pa": [5700.0, 5200.0, 4800.0], "log10_chance_per_collision_if_the_way_in_is_free": {"rev-vdW-DF2": [0.0, 0.0, 0.0], "r²SCAN+rVV10": [0.0, 0.0, 0.0], "optB88-vdW": [0.0, 0.0, 0.0], "RPBE": [-5.6, -5.6, -5.6], "range": [5.6, 5.6, 5.6], "range_without_RPBE": [0.0, 0.0, 0.0]}}}, "in_rev-vdW-DF2": {"apart": {"MoO2Cl2*": "Mo to 4 Mo; Cl to 1 Mo; O to 3 Mo (×2)"}, "along_the_path": {"before": {"eV_against_the_top_on_the_structures_mesh": -0.26, "parting_Mo1–O4_Å": 2.27, "bonded": "Mo to 4 Mo; Cl to 1 Mo; O to 3 Mo (×2); Mo to a spectator's C"}, "top": {"eV_against_the_top_on_the_structures_mesh": 0.0, "parting_Mo1–O4_Å": 2.91, "bonded": "Mo to 4 Mo; Cl to 1 Mo; O to 4 Mo; O to 3 Mo; Mo to a spectator's C"}, "after": {"eV_against_the_top_on_the_structures_mesh": -0.31, "parting_Mo1–O4_Å": 3.65, "bonded": "Mo to 4 Mo; Cl to 1 Mo; O to 3 Mo (×2); Mo to a spectator's C"}}, "at_the_top": {"bonds_to_the_slab_Å": {"Mo1–Mo(s)": [2.59, 2.68, 2.7, 3.22], "Cl2–Mo(s)": [2.55], "O4–Mo(s)": [2.04, 2.05, 2.21, 2.51], "O5–Mo(s)": [2.03, 2.06, 2.28]}, "own_bonds_Å": {"Mo1–Cl2": 2.39, "Mo1–Cl3": 2.37, "Mo1–O5": 2.05}, "bader_charge_e": -2.17, "bader_charges_e": {"Mo1": 1.17, "Cl2": -0.56, "Cl3": -0.58, "O4": -1.1, "O5": -1.09}, "work_function_eV": {"the_layer_alone": 3.7, "with_it": 4.67}, "wavenumbers_cm-1": "56 76 119 131 141 175 195 222 273 328 330 432 489 503 563", "to_the_nearest_spectators_Å": ["Mo1–C(l) 2.12", "Cl2–H(l) 2.49", "O5–C(l) 2.72"], "structure_Å": "Mo1 0.00 0.00 1.94; Cl2 0.92 2.12 2.53; Cl3 -1.11 -0.29 4.01; O4 -2.71 0.23 0.90; O5 -0.07 -1.91 1.18; Mo(s) -1.15 -0.89 -0.20; Mo(s) -1.77 1.75 -0.09; Mo(s) 1.67 -0.97 0.05; Mo(s) 0.91 1.63 0.03; Mo(s) -3.80 -1.16 -0.13; Mo(s) -4.63 1.50 -0.10; Mo(s) -0.02 -3.53 -0.08; C(l) 1.90 -0.76 2.50; H(l) 0.57 4.52 1.93; C(l) 1.23 -4.24 1.70"}}, "doubts": ["Some of these results are doubtful; see the notes after them."], "notes_on_the_results": {"doubts": ["On PET-MAD 51 of 64 starts of MoO2Cl2* on the clean face broke up, so it may split as it lands. Its state is only the lowest that stayed whole.", "On a rigid slab the saddle has no imaginary mode, so its lowest one is left out of the rates."]}, "run_times": ["a search for a fragment's layers with the learned potential PET-MAD (128 atoms): 2,259 s on 16 vCPUs (AMD EPYC).", "anneals by molecular dynamics, and relaxations with a learned potential, and not DFT (96 atoms): 105 s on one shared H100.", "relaxations with a learned potential, and not DFT (96 atoms): 1 s on one shared H100.", "rev-vdW-DF2 relaxation of a slab in our DFT code, 5 runs (96 atoms): 73 to 193 s each on 16 vCPUs (AMD EPYC).", "rev-vdW-DF2 single point on a slab in our DFT code, with a search for lower electronic states, 3 runs (96 to 101 atoms): 22 to 411 s each on 16 vCPUs (AMD EPYC).", "a search for a fragment's poses with the learned potential PET-MAD (69 atoms): 303 s on 16 vCPUs (AMD EPYC).", "a search for a step's saddles with the learned potential PET-MAD, 3 runs (69 to 101 atoms): 516 to 2,142 s each on 16 vCPUs (AMD EPYC).", "a search for a fragment's poses among spectators with the learned potential PET-MAD (101 atoms): 1,199 s on 16 vCPUs (AMD EPYC).", "rev-vdW-DF2 search for a saddle and its ends in our DFT code, with the learned potential PET-MAD choosing the steps (101 atoms): 1,993 s on 16 vCPUs (Intel Xeon).", "r²SCAN+rVV10 single point on a slab in our DFT code, with a search for lower electronic states, 2 runs (96 to 101 atoms): 133 to 247 s each on 16 vCPUs (AMD EPYC).", "optB88-vdW single point on a slab in our DFT code, with a search for lower electronic states, 2 runs (96 to 101 atoms): 44 to 131 s each on 16 vCPUs (AMD EPYC, Intel Xeon).", "RPBE single point on a slab in our DFT code, with a search for lower electronic states, 2 runs (96 to 101 atoms): 36 to 70 s each on 16 vCPUs (AMD EPYC).", "rev-vdW-DF2 force constants of an adsorbate by finite differences in our DFT code (101 atoms): 423 s on 16 vCPUs (AMD EPYC)."]}